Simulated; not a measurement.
{"case": "Te in place of As at the interface of In₀.₂₅Ga₀.₇₅As on GaAs(001)", "method": "The results below are calculated by density functional theory, and not measured. Each follows the name of its functional. The learned potential PET-MAD relaxed 72 starting structures. From its lowest and displacements of the best, r²SCAN in our DFT code (PAW, 500 eV, Gaussian smearing of 0.1 eV) relaxed 18 to 0.02 eV/Å on a shifted 3×3 k-mesh, and gave the listed sites' values on 7×7. The cell keeps the clean superlattice's size. HSE06, also in our DFT code, ran on the whole cell at r²SCAN's structures. Its value is its difference from r²SCAN on 2×2, added to r²SCAN's. Taking that on 2×2 with another shift instead moves the energies and shifts that are given by up to 0.01 eV. Band edges are the bulk crystal's in the same functional, placed in the cell by the potential at its atoms. For the lower density, only each region's lowest site, and any undistorted rival of a distorted one, were relaxed again by r²SCAN in a wider cell, with spin where they had it and values on 4×4. The meshes leave a change of under about 0.03 eV between the densities unresolved. A site has spin only where a moment is given. Nothing has spin–orbit coupling.", "check_against_measurements": "Eight partition energies, of B, P and As between Si or Ge and SiGe and of Be and Zn at junctions on GaAs and InP, were compared with values worked out from measured concentrations, after scaling to the measured alloy where that differed. r²SCAN had the preferred side right in all eight and missed them by 0.05 eV (root mean square), and HSE06 by 0.07 eV, against 0.12 eV for guessing no preference. Arsenic was tested only against Ge, and the values on Si are means over two ordered alloys, of which that with 25% Ge gave P no preference. No measurement tested the segregation energies to the interface itself, the shifts, the offsets, any interstitial, any other dopant or host, or any other sort of junction.", "numerical_checks": "In 13 cases at such junctions, r²SCAN single points in VASP came within 0.02 eV of our DFT code's for one segregation energy each and any shift, and a finer k-mesh moved those by up to 0.02 eV. A longer search found no lower site for that energy. In eight more, with Li, Na, Cu, Br, Tl, Pb, Sc and Cd, r²SCAN in VASP came within 0.03 eV.", "limits": "This is one ordered interface at 0 K, with one dopant atom in each cell. It has no steps, dislocations, vacancies, clusters or second phases, which can dominate a real sample, and nothing tests whether so much of the dopant would dissolve.", "interface": "Calculated figures here are r²SCAN's, unless another method is named. The cell is a coherent (001) superlattice of 28 Å of GaAs and 29 Å of In₀.₂₅Ga₀.₇₅As, in the zinc-blende structure, at r²SCAN's lattice constant of GaAs (a = 5.667 Å). The In₀.₂₅Ga₀.₇₅As is compressed by 2.0% in the plane. The In₀.₂₅Ga₀.₇₅As is an ordered stand-in for the random alloy, in which every As has one In and three Ga neighbours. Its cation planes are alternately half In and pure Ga, and the boundary is taken at the plane of Ga before the first with In. The atoms and the period were relaxed in r²SCAN from the ideal lattice's sites. No intermixed or stepped interface was tried, and there are no dislocations.", "definitions": "The segregation energy is that of the cell with Te on the lowest site found at the interface, less that with it on the lowest found in one side's interior, both in place of As. It is negative where the dopant prefers the interface, which reaches from about 4.5 Å under the boundary to 3.7 Å over it. The boundary is the height at which GaAs, below, meets In₀.₂₅Ga₀.₇₅As. The energies in sites count from that lowest site at the interface. Every cell is neutral and has one dopant, so in an interior too the dopants form a sheet. Its carriers can pass to the other side, 1 to 2 nm away, so that reference isn't a bulk crystal's at a set Fermi level. The shift is the rise that the dopant gives to the bands of In₀.₂₅Ga₀.₇₅As against those of GaAs, from the electrostatic potential at each side's deep atoms, followed along its slope to the boundary. Only one of the cell's two interfaces is doped. An offset is the edge of In₀.₂₅Ga₀.₇₅As less that of GaAs. It wasn't tried in place of Ga or In or as an interstitial, where it may lie lower.", "dopant_density_in_1e14_per_cm2": 1.56, "segregation_energy_eV": {"from the interior of GaAs": {"r2SCAN": -0.08, "HSE06": -0.07}, "from the interior of In₀.₂₅Ga₀.₇₅As": {"r2SCAN": 0.06, "HSE06": 0.05}}, "band_offset_shift_eV": {"r2SCAN": null, "HSE06": null}, "lowest_site_at_the_interface": {"relaxed_in": "r2SCAN", "place": "the first atomic layer of In₀.₂₅Ga₀.₇₅As", "sort": "in place of As", "height_over_the_boundary_A": 1.4, "neighbours": "3 Ga at 2.69 to 2.71 Å and 1 In at 2.81 Å", "replaces_atom": 81}, "partition_energy_eV": {"inside In₀.₂₅Ga₀.₇₅As less inside GaAs": {"r2SCAN": -0.14, "HSE06": -0.13}}, "band_offsets_eV": {"r2SCAN": {"clean": {"valence": 0.11, "conduction": -0.23}}, "HSE06": {"clean": {"valence": 0.12, "conduction": -0.24}}}, "at_a_lower_density_in_r2SCAN": {"dopant_density_in_1e14_per_cm2": 0.78, "segregation_energy_eV": {"from the interior of GaAs": -0.08, "from the interior of In₀.₂₅Ga₀.₇₅As": 0.06}, "band_offset_shift_eV": null, "neighbours_at_the_interface": "3 Ga at 2.68 to 2.69 Å and 1 In at 2.81 Å"}, "sites": [{"relaxed_in": "r2SCAN", "place": "the interior of GaAs", "sort": "in place of As", "height_over_the_boundary_A": -15.6, "neighbours": "4 Ga at 2.69 Å", "replaces_atom": 33, "counts_as_the_interface": false, "energy_eV": {"r2SCAN": 0.08, "HSE06": 0.07}}, {"relaxed_in": "r2SCAN", "place": "the eighth atomic layer of GaAs", "sort": "in place of As", "height_over_the_boundary_A": -9.9, "neighbours": "4 Ga at 2.69 Å", "replaces_atom": 49, "counts_as_the_interface": false, "energy_eV": {"r2SCAN": 0.08}}, {"relaxed_in": "r2SCAN", "place": "the fourth atomic layer of GaAs", "sort": "in place of As", "height_over_the_boundary_A": -4.3, "neighbours": "4 Ga at 2.68 to 2.69 Å", "replaces_atom": 65, "counts_as_the_interface": true, "energy_eV": {"r2SCAN": 0.06}, "band_offset_shift_eV": {"r2SCAN": null}}, {"relaxed_in": "r2SCAN", "place": "the second atomic layer of GaAs", "sort": "in place of As", "height_over_the_boundary_A": -1.4, "neighbours": "4 Ga at 2.68 to 2.70 Å", "replaces_atom": 73, "counts_as_the_interface": true, "energy_eV": {"r2SCAN": 0.03, "HSE06": 0.03}, "band_offset_shift_eV": {"r2SCAN": null, "HSE06": null}}, {"relaxed_in": "r2SCAN", "place": "the first atomic layer of In₀.₂₅Ga₀.₇₅As", "sort": "in place of As", "height_over_the_boundary_A": 1.4, "neighbours": "3 Ga at 2.69 to 2.71 Å and 1 In at 2.81 Å", "replaces_atom": 81, "counts_as_the_interface": true, "energy_eV": {"r2SCAN": 0.0, "HSE06": 0.0}, "band_offset_shift_eV": {"r2SCAN": null, "HSE06": null}}, {"relaxed_in": "r2SCAN", "place": "the interior of In₀.₂₅Ga₀.₇₅As", "sort": "in place of As", "height_over_the_boundary_A": 13.2, "neighbours": "3 Ga at 2.69 to 2.71 Å and 1 In at 2.81 Å", "replaces_atom": 113, "counts_as_the_interface": false, "energy_eV": {"r2SCAN": -0.06, "HSE06": -0.05}}], "change_in_an_electrons_potential_energy": {"about": "In r²SCAN, with the dopant on that lowest site: the median over the other atoms in slices of 4 Å, against the deep atoms of GaAs.", "height_over_the_boundary_A": [-26, -22, -18, -14, -10, -6, -2, 1, 6, 10, 14, 18, 22, 26, 29], "eV": [0.06, 0.05, 0.03, 0.0, -0.05, -0.13, -0.29, -0.4, -0.19, -0.03, 0.03, 0.07, 0.08, 0.08, 0.07]}, "why_null": ["For r²SCAN's shift, HSE06's shift, the lower density's shift and a shift in sites: the doped cell has a partly filled band or bent bands, so that the shift depends on where it's read."], "structures": {"about": "Cartesian positions in Å, both relaxed in r²SCAN. The doped one has the lowest site at the interface, and began from PET-MAD's relaxed structure. Atoms count from 1.", "cell": [[8.0147, 0.0, 0.0], [0.0, 8.0147, 0.0], [0.0, 0.0, 57.7388]], "boundary_z": 27.62, "clean": ["As 4.007 2.028 0.699", "As -0.001 6.035 0.699", "As 4.007 5.987 0.699", "As -0.001 1.980 0.699", "Ga -0.001 0.000 2.137", "Ga 4.007 4.008 2.137", "Ga 4.007 0.000 2.095", "Ga -0.001 4.007 2.095", "As 2.012 0.000 3.533", "As 6.020 4.007 3.533", "As 6.001 0.000 3.533", "As 1.994 4.007 3.533", "Ga 2.003 2.004 4.950", "Ga 6.010 6.011 4.950", "Ga 2.003 6.011 4.950", "Ga 6.011 2.004 4.950", "As 4.007 2.006 6.367", "As 0.000 6.014 6.367", "As 4.007 6.008 6.367", "As 0.000 2.001 6.367", "Ga 0.000 0.000 7.786", "Ga 4.007 4.007 7.786", "Ga 4.007 0.000 7.781", "Ga -0.001 4.007 7.781", "As 2.004 0.000 9.200", "As 6.011 4.007 9.201", "As 6.010 0.000 9.201", "As 2.002 4.007 9.201", "Ga 2.003 2.003 10.618", "Ga 6.010 6.011 10.617", "Ga 2.003 6.011 10.617", "Ga 6.011 2.004 10.618", "As 4.007 2.003 12.034", "As 0.000 6.011 12.034", "As 4.007 6.010 12.034", "As 0.000 2.003 12.034", "Ga 0.000 0.000 13.451", "Ga 4.007 4.007 13.451", "Ga 4.007 -0.001 13.451", "Ga 0.000 4.007 13.451", "As 2.003 -0.001 14.868", "As 6.010 4.007 14.868", "As 6.011 0.000 14.868", "As 2.004 4.007 14.868", "Ga 2.003 2.003 16.285", "Ga 6.011 6.011 16.285", "Ga 2.003 6.010 16.285", "Ga 6.011 2.003 16.285", "As 4.007 2.002 17.702", "As 0.000 6.009 17.702", "As 4.007 6.011 17.702", "As 0.000 2.004 17.702", "Ga 0.000 -0.001 19.116", "Ga 4.007 4.007 19.117", "Ga 4.007 -0.001 19.121", "Ga 0.000 4.006 19.121", "As 2.001 -0.001 20.536", "As 6.008 4.007 20.536", "As 6.013 -0.001 20.536", "As 2.006 4.006 20.536", "Ga 2.003 2.003 21.953", "Ga 6.011 6.010 21.953", "Ga 2.003 6.010 21.952", "Ga 6.010 2.003 21.953", "As 4.007 1.994 23.369", "As -0.001 6.001 23.369", "As 4.007 6.020 23.369", "As -0.001 2.012 23.369", "Ga -0.001 -0.001 24.765", "Ga 4.007 4.007 24.765", "Ga 4.006 0.000 24.808", "Ga -0.001 4.007 24.808", "As 1.979 0.000 26.203", "As 5.986 4.007 26.203", "As 6.034 -0.001 26.203", "As 2.027 4.007 26.203", "Ga 2.003 2.003 27.622", "Ga 6.010 6.011 27.622", "Ga 2.002 6.011 27.622", "Ga 6.010 2.003 27.622", "As 4.006 1.900 29.031", "As -0.001 5.907 29.031", "As 4.006 6.116 29.031", "As -0.001 2.108 29.031", "In -0.002 0.000 30.529", "In 4.005 4.008 30.529", "Ga 4.006 0.001 30.583", "Ga -0.002 4.008 30.583", "As 2.067 0.001 32.084", "As 6.074 4.008 32.084", "As 5.945 0.001 32.084", "As 1.937 4.008 32.084", "Ga 2.002 2.005 33.498", "Ga 6.009 6.012 33.498", "Ga 2.002 6.012 33.497", "Ga 6.009 2.004 33.498", "As 4.006 1.923 34.911", "As -0.002 5.930 34.911", "As 4.005 6.093 34.911", "As -0.002 2.086 34.911", "In -0.001 0.001 36.434", "In 4.006 4.009 36.435", "Ga 4.006 0.001 36.441", "Ga -0.002 4.008 36.442", "As 2.079 0.001 37.966", "As 6.086 4.008 37.966", "As 5.934 0.001 37.965", "As 1.926 4.008 37.966", "Ga 2.003 2.005 39.379", "Ga 6.010 6.012 39.380", "Ga 2.002 6.012 39.379", "Ga 6.010 2.004 39.379", "As 4.006 1.927 40.793", "As -0.001 5.934 40.793", "As 4.006 6.090 40.793", "As -0.001 2.083 40.793", "In 0.000 0.001 42.320", "In 4.008 4.008 42.320", "Ga 4.007 0.001 42.320", "Ga 0.000 4.008 42.320", "As 2.081 0.001 43.848", "As 6.089 4.008 43.848", "As 5.933 0.001 43.847", "As 1.925 4.008 43.847", "Ga 2.003 2.005 45.261", "Ga 6.011 6.012 45.262", "Ga 2.003 6.012 45.261", "Ga 6.010 2.004 45.261", "As 4.007 1.928 46.675", "As 0.000 5.936 46.675", "As 4.007 6.088 46.675", "As 0.000 2.080 46.675", "In 0.000 0.001 48.206", "In 4.008 4.008 48.207", "Ga 4.007 0.001 48.199", "Ga 0.000 4.008 48.199", "As 2.085 0.001 49.730", "As 6.093 4.008 49.730", "As 5.930 0.000 49.729", "As 1.923 4.008 49.730", "Ga 2.004 2.004 51.143", "Ga 6.011 6.012 51.143", "Ga 2.004 6.011 51.143", "Ga 6.011 2.004 51.143", "As 4.007 1.939 52.557", "As 0.000 5.947 52.557", "As 4.007 6.076 52.557", "As 0.000 2.068 52.557", "In 0.000 0.000 54.111", "In 4.007 4.007 54.112", "Ga 4.007 0.000 54.058", "Ga 0.000 4.007 54.058", "As 2.108 0.000 55.610", "As 6.115 4.007 55.610", "As 5.906 0.000 55.609", "As 1.899 4.008 55.610", "Ga 2.003 2.004 57.019", "Ga 6.011 6.011 57.019", "Ga 2.003 6.011 57.019", "Ga 6.010 2.004 57.019"], "doped": ["As 3.996 2.054 0.663", "As -0.011 6.061 0.663", "As 3.996 6.013 0.663", "As -0.011 2.006 0.663", "Ga -0.011 0.026 2.097", "Ga 3.996 4.033 2.097", "Ga 3.996 0.026 2.053", "Ga -0.011 4.033 2.052", "As 2.003 0.025 3.487", "As 6.010 4.033 3.487", "As 5.990 0.025 3.487", "As 1.983 4.033 3.487", "Ga 1.993 2.029 4.899", "Ga 6.001 6.036 4.899", "Ga 1.993 6.036 4.899", "Ga 6.001 2.029 4.899", "As 3.997 2.031 6.311", "As -0.010 6.039 6.312", "As 3.997 6.033 6.311", "As -0.010 2.026 6.311", "Ga -0.010 0.025 7.726", "Ga 3.997 4.032 7.725", "Ga 3.997 0.025 7.720", "Ga -0.010 4.032 7.720", "As 1.995 0.024 9.135", "As 6.002 4.031 9.136", "As 6.000 0.024 9.135", "As 1.993 4.031 9.136", "Ga 1.994 2.027 10.547", "Ga 6.001 6.035 10.546", "Ga 1.994 6.035 10.546", "Ga 6.001 2.027 10.547", "As 3.998 2.027 11.961", "As -0.010 6.035 11.958", "As 3.998 6.034 11.960", "As -0.009 2.027 11.960", "Ga -0.009 0.023 13.370", "Ga 3.998 4.031 13.372", "Ga 3.998 0.022 13.372", "Ga -0.009 4.032 13.369", "As 1.994 0.021 14.784", "As 6.003 4.031 14.784", "As 6.003 0.022 14.784", "As 1.993 4.031 14.784", "Ga 1.993 2.027 16.192", "Ga 6.003 6.033 16.197", "Ga 1.994 6.033 16.197", "Ga 6.003 2.027 16.192", "As 3.998 2.027 17.602", "As -0.009 6.031 17.615", "As 3.999 6.034 17.609", "As -0.009 2.026 17.608", "Ga -0.009 0.024 19.020", "Ga 3.999 4.027 19.015", "Ga 3.999 0.026 19.015", "Ga -0.009 4.025 19.024", "As 1.997 0.026 20.433", "As 5.997 4.024 20.436", "As 6.000 0.026 20.433", "As 2.000 4.025 20.436", "Ga 1.994 2.024 21.852", "Ga 5.995 6.034 21.832", "Ga 2.002 6.034 21.833", "Ga 6.002 2.024 21.852", "As 3.998 2.014 23.277", "As -0.009 6.033 23.234", "As 3.999 6.039 23.262", "As -0.009 2.034 23.270", "Ga -0.009 0.010 24.648", "Ga 3.999 4.030 24.660", "Ga 3.999 0.015 24.701", "Ga -0.009 4.052 24.670", "As 1.966 -0.007 26.100", "As 5.993 4.067 26.089", "As 6.031 -0.006 26.101", "As 2.005 4.068 26.089", "Ga 1.835 2.038 27.409", "Ga 6.013 6.031 27.567", "Ga 1.983 6.031 27.568", "Ga 6.161 2.038 27.411", "Te 3.998 1.934 28.999", "As -0.010 5.924 28.986", "As 3.998 6.144 28.976", "As -0.009 2.125 28.991", "In -0.010 0.008 30.498", "In 3.997 4.199 30.669", "Ga 3.997 -0.148 30.729", "Ga -0.011 4.034 30.553", "As 2.013 0.008 32.117", "As 6.106 4.028 32.112", "As 5.982 0.008 32.117", "As 1.887 4.029 32.112", "Ga 1.986 2.020 33.530", "Ga 6.023 6.025 33.547", "Ga 1.968 6.025 33.547", "Ga 6.008 2.019 33.531", "As 3.997 1.941 34.922", "As -0.011 5.951 34.974", "As 3.996 6.116 34.923", "As -0.010 2.116 34.946", "In -0.011 0.035 36.479", "In 3.996 4.030 36.452", "Ga 3.996 0.019 36.468", "Ga -0.011 4.026 36.499", "As 2.073 0.029 37.993", "As 6.065 4.032 37.995", "As 5.919 0.029 37.993", "As 1.927 4.031 37.995", "Ga 1.996 2.030 39.409", "Ga 5.995 6.039 39.404", "Ga 1.997 6.038 39.404", "Ga 5.994 2.030 39.409", "As 3.995 1.952 40.821", "As -0.012 5.959 40.806", "As 3.996 6.120 40.817", "As -0.012 2.111 40.811", "In -0.013 0.026 42.332", "In 3.995 4.037 42.339", "Ga 3.995 0.028 42.345", "Ga -0.013 4.036 42.336", "As 2.066 0.028 43.860", "As 6.077 4.037 43.860", "As 5.923 0.028 43.860", "As 1.912 4.036 43.860", "Ga 1.989 2.032 45.269", "Ga 5.999 6.039 45.270", "Ga 1.990 6.039 45.270", "Ga 5.999 2.032 45.269", "As 3.994 1.956 46.677", "As -0.013 5.963 46.680", "As 3.994 6.116 46.678", "As -0.013 2.109 46.679", "In -0.013 0.029 48.205", "In 3.995 4.035 48.203", "Ga 3.995 0.028 48.197", "Ga -0.013 4.035 48.199", "As 2.073 0.028 49.723", "As 6.079 4.035 49.723", "As 5.917 0.028 49.723", "As 1.910 4.035 49.723", "Ga 1.991 2.031 51.131", "Ga 5.998 6.039 51.131", "Ga 1.992 6.039 51.131", "Ga 5.998 2.031 51.131", "As 3.995 1.967 52.541", "As -0.012 5.975 52.540", "As 3.995 6.102 52.541", "As -0.012 2.095 52.541", "In -0.012 0.027 54.091", "In 3.996 4.035 54.091", "Ga 3.995 0.027 54.036", "Ga -0.012 4.035 54.035", "As 2.097 0.027 55.583", "As 6.105 4.034 55.583", "As 5.894 0.027 55.583", "As 1.887 4.034 55.583", "Ga 1.992 2.030 56.987", "Ga 6.000 6.038 56.987", "Ga 1.992 6.038 56.987", "Ga 6.000 2.030 56.987"]}, "run_times": ["r²SCAN relaxation in our DFT code, 19 runs (160 atoms): 259 to 943 s each on 16 vCPUs (AMD EPYC).", "search of the dopant's sites with the learned potential PET-MAD (160 atoms): 147 s on 16 vCPUs (AMD EPYC).", "r²SCAN single point in our DFT code, 13 runs (160 atoms): 231 to 613 s each on 32 vCPUs (AMD EPYC).", "HSE06 single point in our DFT code, 10 runs (160 atoms): 181 to 317 s each on 32 vCPUs (AMD EPYC).", "r²SCAN single point in our DFT code, 10 runs (160 atoms): 93 to 126 s each on 16 vCPUs (AMD EPYC).", "r²SCAN relaxation in our DFT code, 4 runs (320 atoms): 176 to 489 s each on 32 vCPUs (AMD EPYC).", "r²SCAN single point in our DFT code, 4 runs (320 atoms): 480 to 1,239 s each on 60 vCPUs (Intel Xeon).", "r²SCAN band edges of a bulk crystal in our DFT code, 4 runs (2 to 8 atoms): 2 to 16 s each on 16 vCPUs (AMD EPYC).", "HSE06 band edges of a bulk crystal in our DFT code, 2 runs (2 to 8 atoms): 8 to 35 s each on 16 vCPUs (AMD EPYC)."]}